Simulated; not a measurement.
{"formula": "Sr2Pt3Ge", "space_group": "R-3m", "property": "electric field gradients and quadrupole couplings", "method": {"name": "r²SCAN", "program": "dft", "known_error": "These runs use's own PAW data, which differ from the ground state's."}, "notes": ["The gradients are for atoms at rest. Vzz is the tensor's principal value of largest size. A coupling is the size of eQVzz/h, for the isotope's tabulated quadrupole moment Q (Stone, IAEA, INDC(NDS)-0833, 2021).", "Spin–orbit coupling is left out, which can move the gradients at and beside Pt. In our tests it moved some heavy elements' by next to nothing, and Bi's in Bi₂Se₃ by over half.", "We haven't compared a gradient at Pt with measurement, so the known error doesn't cover it."], "caution": "Some of these results are doubtful; see the notes after them.", "structure": {"cell": {"a": 5.7, "c": 12.783}, "sites": [["Sr", "6c", 0, 0, 0.376], ["Pt", "9d", 0.5, 0, 0.5], ["Ge", "3a", 0, 0, 0]], "relaxed_in": "r²SCAN", "starting_structure": "a calculated one from the Alexandria database"}, "values": {"sites": {"Sr": {"Vzz_1e21_V_per_m2": 0.51, "asymmetry": 0.0, "isotope": "87Sr", "quadrupole_coupling_size_MHz": 3.77, "highest_NQR_line_MHz": 0.629}, "Pt": {"Vzz_1e21_V_per_m2": -17.7, "asymmetry": 0.44, "Vzz_axis": "at right angles to c"}, "Ge": {"Vzz_1e21_V_per_m2": 3.77, "asymmetry": 0.0, "isotope": "73Ge", "quadrupole_coupling_size_MHz": 17.9, "highest_NQR_line_MHz": 2.98}}}, "ground_state": {"method": "r²SCAN", "program": "dft", "energy_above_hull_meV_per_atom": 97, "magnetic_order": "none"}, "notes_on_the_results": {"notes": ["By Löwdin's projections in the DFT code, Pt's d orbitals hold 9.04 electrons, and dxy + dx²−y² − (dxz + dyz)/2 − dz² is +0.10, with z along the axis of Vzz. These counts move charge from anions to cations, so they compare only between sites with like neighbours, and to about 0.03 electron. A positive imbalance makes Vzz more positive, but uneven p orbitals, which aren't counted, often outweigh it.", "The gradient at Pt is what is left of large parts that cancel.", "At Sr and Ge, a coarser mesh of k-points may change the gradient by up to a quarter, or by 0.04 × 10²¹ V/m² where it is small."]}, "run_times": {"this_property": ["r²SCAN single point with electric field gradients (6 atoms, 15×15×15 k-mesh): 2.9 min on 4 vCPUs (Intel Xeon).", "r²SCAN single point with electric field gradients on a coarser k-mesh as a check (6 atoms, 12×12×12 k-mesh): 26 s on 4 vCPUs (Intel Xeon).", "r²SCAN single point (6 atoms, 9×9×9 k-mesh): 18 s on 4 vCPUs (AMD EPYC).", "Together these used 14 vCPU-minutes."]}}